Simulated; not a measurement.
{"material": "amorphous SiO₂/largely crystalline HfO₂ with an oxide layer of 75% Ti and 25% Hg", "family": "dipole layers between amorphous silica and largely crystalline hafnia", "design": {"dopant": "Ti", "codopant": "Hg", "share": 25}, "added_cations_1e14_per_cm2": {"Hg": 1.81, "Ti": 5.44}, "method": "Learned potentials made this structure. NEP89 quenched the two films, and PET-MAD relaxed them, and then, with every mass set to 25 u, melted the middle of the stack at 5000 K, held it at 3200 K for 4.5 ps, cooled it to 1400 K in 9 ps and then to 100 K, and relaxed it. r²SCAN at 500 eV (PAW, Γ point, dipole correction) then relaxed it for up to 12 steps, towards 0.12 eV/Å. Atoms tagged 0 stayed where the potentials put them, and those tagged 2 moved as one body. The undoped stacks' and crystalline oxides' values were calculated beforehand in the DFT code, with the same PAW files. A threshold shift is the vacuum step of a blank, which is the same stack with a layer of HfO₂, less this stack's.", "check_against_measurements": "This method missed its check: for six elements, differences between mean shifts were 0.32 V off, where 0.25 was allowed and predicting no change gives 0.44. That supports a large change's direction, and not its size. The other quantities are unchecked. No measured shift was compared for Hg. Measured with Ti alone, in other stacks: about +0.25 V for 1 nm of its oxide (Maeng et al., Applied Physics Letters 96, 082905, 2010).", "limits": "There is no silicon channel, gate metal or fixed charge, and the layer was put at the interface by hand. The potentials have no explicit long-range electrostatics. PET-MAD's energies favour large dipoles more than r²SCAN's do, so it probably exaggerates differences between layers. The slab's free faces can set its gap. The melt's height is fixed by an assumed volume for each oxide, which the added thickness mostly repeats.", "note": "This is one small glass. Its step scatters from glass to glass by 0.6 to 1.2 V, depending on the layer, so only the mean of many is a prediction. A state's shares are as the DFT code divides it among the atoms, and another division would give other shares.", "zero_of_the_shifts": "The blank only adds HfO₂ to HfO₂, which should shift nothing, yet its vacuum step lies 0.26 ± 0.05 V from that of the stack with no layer, for an unknown cause. So the zero of these shifts is unsure by about that much, and those from the blank were mostly more negative than the measured ones.", "threshold_shift_of_all_cells_V": {"mean": -0.39, "standard_error": 0.068, "cells": 112, "mean_from_the_stack_with_no_layer": -0.12}, "r2SCAN": {"vacuum_step_hafnia_less_silica_eV": -1.018, "slab_gap_eV": 1.535, "highest_filled_state_shares": {"O": 0.91, "Si": 0.01, "Hf": 0.06, "Ti": 0.01, "Hg": 0.01}, "lowest_empty_state_shares": {"O": 0.44, "Si": 0.02, "Hf": 0.0, "Ti": 0.03, "Hg": 0.51}, "threshold_shift_V": -0.575, "largest_force_left_eV_per_angstrom": 0.934, "dopants": {"Hg": {"effective_coordination_number": 2.21, "oxygen_bond_angstrom": 2.105, "share_of_its_oxygens_on_Si": 0.5, "share_of_its_oxygens_on_Hf": 0.25}, "Ti": {"effective_coordination_number": 4.06, "oxygen_bond_angstrom": 1.841, "share_of_its_oxygens_on_Si": 0.45, "share_of_its_oxygens_on_Hf": 0.32}}, "Si_O_Si_bridges": 40, "oxygens_on_one_Si": 16, "O_O_bonds": 0}, "structure_from_the_learned_potentials": {"cell_angstrom": [10.5, 10.5, 29.0], "elements": "O O O Si O Si O Si O O O Si Si O Si O Si O O Si O O O Si Si O O O Si Si O Si O Si O Si O Si O Si O O Si O Si O O O O Si O O O O O O O O O O Si O Si O Si O O O O O Si O O O O O Hf O Hf Hf Hf Hf O O O O Hf O O Hf O O Hf O O Hf O O Hf O O O Hf O O O O Hf O Hf Hf O O O Hf O Hf O Hf O Hf O O Hf O O O O O O O O O O Hf Hf O Hf O Hf O O Hf O O Ti O O O O O O O Ti O Hg O Hg Ti Ti O Ti O O O Ti", "tags": "0001011001011100000101101101110001101010100110110100101011000011010100011111211122112121222222122211211121212212221112121112222121121121221221121111111111111111111111", "positions_angstrom": [[5.747, 2.725, 7.694], [1.735, 3.892, 5.725], [0.318, 4.396, 7.871], [6.195, 3.084, 9.203], [6.294, 5.914, 7.554], [5.678, 9.422, 19.107], [2.467, 4.456, 9.498], [0.259, 4.372, 6.244], [9.318, 0.576, 5.463], [8.55, 5.345, 11.872], [5.131, 6.697, 5.458], [0.405, 0.008, 11.185], [0.947, 4.977, 9.308], [4.624, 8.279, 13.718], [8.843, 1.992, 6.123], [10.344, 5.91, 5.841], [7.461, 5.685, 8.656], [9.013, 8.357, 6.103], [1.593, 8.544, 7.827], [5.654, 8.933, 14.806], [6.5, 4.325, 5.503], [5.617, 9.365, 9.892], [1.782, 0.718, 11.698], [5.953, 2.95, 6.104], [1.562, 8.126, 9.41], [4.336, 5.483, 14.282], [3.918, 0.04, 8.69], [0.087, 4.438, 10.564], [9.874, 4.446, 12.034], [4.281, 8.969, 9.052], [9.634, 3.344, 5.634], [9.035, 6.769, 6.305], [1.346, 0.962, 8.496], [3.591, 4.253, 10.674], [6.96, 10.469, 11.767], [6.416, 5.857, 5.924], [0.713, 9.108, 10.362], [2.049, 9.017, 6.345], [6.377, 1.631, 9.904], [10.226, 0.905, 8.526], [7.235, 6.543, 9.985], [4.352, 7.884, 7.796], [3.193, 3.701, 6.453], [0.994, 6.612, 9.403], [7.636, 6.648, 11.576], [0.735, 9.336, 5.487], [3.102, 8.299, 9.951], [6.28, 6.414, 12.423], [9.304, 1.963, 7.692], [5.798, 0.314, 10.718], [8.743, 6.346, 7.878], [9.842, 10.011, 7.8], [3.707, 5.615, 11.524], [4.4, 3.028, 5.54], [9.961, 10.188, 12.443], [3.531, 5.275, 6.934], [5.034, 3.923, 9.954], [7.066, 9.906, 18.404], [7.236, 1.981, 5.788], [2.794, 10.474, 6.452], [9.833, 9.723, 6.2], [7.792, 6.409, 5.35], [3.176, 1.473, 12.192], [3.418, 1.556, 13.778], [3.943, 6.858, 6.56], [9.988, 0.896, 10.122], [7.516, 4.09, 8.973], [9.566, 2.926, 12.507], [2.828, 7.73, 5.747], [3.059, 2.506, 7.575], [2.815, 0.906, 7.805], [4.416, 0.682, 11.459], [5.637, 0.135, 20.22], [1.889, 5.254, 19.471], [9.412, 3.564, 15.39], [4.211, 9.685, 18.499], [0.396, 5.509, 23.22], [7.279, 4.859, 17.911], [8.963, 3.824, 18.293], [1.789, 4.103, 17.577], [2.147, 8.174, 22.115], [7.395, 5.51, 23.22], [2.362, 2.485, 16.386], [2.088, 0.029, 19.619], [7.396, 6.762, 21.636], [0.341, 10.472, 17.842], [9.145, 8.173, 22.118], [5.656, 2.66, 19.95], [7.394, 4.038, 21.832], [5.642, 2.922, 22.122], [0.394, 9.289, 21.832], [9.144, 4.362, 23.647], [7.397, 0.258, 23.226], [7.393, 1.512, 21.644], [5.5, 5.452, 19.569], [0.395, 0.257, 23.226], [5.65, 9.611, 23.647], [2.145, 4.36, 23.65], [4.185, 1.559, 15.676], [2.183, 2.52, 19.935], [7.398, 9.291, 21.829], [3.283, 7.322, 17.739], [7.299, 6.37, 19.418], [9.16, 2.664, 19.992], [5.64, 1.554, 23.598], [5.776, 7.985, 19.854], [2.144, 6.802, 23.588], [0.228, 6.476, 19.476], [5.645, 6.805, 23.59], [3.894, 5.51, 23.218], [5.596, 3.564, 17.944], [3.892, 4.037, 21.83], [9.143, 9.609, 23.65], [9.147, 1.552, 23.598], [0.428, 1.307, 19.529], [3.766, 4.61, 17.908], [2.175, 9.082, 18.162], [2.143, 1.55, 23.601], [9.165, 9.126, 18.282], [5.643, 4.364, 23.644], [3.838, 1.138, 19.598], [2.478, 10.344, 16.482], [8.158, 0.883, 14.011], [2.143, 2.92, 22.125], [0.395, 6.762, 21.635], [3.896, 6.762, 21.634], [2.148, 9.608, 23.645], [1.481, 5.102, 15.87], [9.148, 6.803, 23.592], [0.288, 2.533, 17.867], [9.126, 7.896, 20.019], [0.395, 1.51, 21.643], [2.201, 7.822, 19.994], [0.312, 1.138, 14.879], [9.143, 2.922, 22.124], [3.641, 6.239, 19.434], [3.892, 1.511, 21.643], [5.648, 8.174, 22.116], [8.994, 5.297, 19.807], [3.897, 0.257, 23.225], [3.9, 9.29, 21.831], [10.459, 5.127, 17.838], [7.379, 1.208, 19.578], [0.395, 4.037, 21.833], [9.164, 0.167, 19.692], [9.395, 2.073, 14.144], [7.23, 8.844, 14.246], [3.146, 2.977, 11.56], [0.411, 7.941, 18.093], [5.963, 7.88, 16.041], [7.937, 7.432, 17.817], [0.218, 5.099, 13.28], [5.232, 10.396, 15.313], [10.313, 5.143, 15.082], [8.317, 8.053, 11.954], [3.852, 6.421, 15.98], [4.423, 1.776, 17.86], [1.54, 7.792, 13.365], [8.173, 9.749, 12.835], [1.123, 1.082, 16.437], [9.078, 6.478, 15.307], [4.565, 6.545, 12.918], [8.918, 9.186, 16.289], [5.381, 3.079, 16.001], [7.476, 2.339, 17.97], [7.93, 7.777, 15.917]]}, "structure_after_r2SCAN": {"cell_angstrom": [10.5, 10.5, 29.0], "elements": "O O O Si O Si O Si O O O Si Si O Si O Si O O Si O O O Si Si O O O Si Si O Si O Si O Si O Si O Si O O Si O Si O O O O Si O O O O O O O O O O Si O Si O Si O O O O O Si O O O O O Hf O Hf Hf Hf Hf O O O O Hf O O Hf O O Hf O O Hf O O Hf O O O Hf O O O O Hf O Hf Hf O O O Hf O Hf O Hf O Hf O O Hf O O O O O O O O O O Hf Hf O Hf O Hf O O Hf O O Ti O O O O O O O Ti O Hg O Hg Ti Ti O Ti O O O Ti", "tags": "0001011001011100000101101101110001101010100110110100101011000011010100011111211122112121222222122211211121212212221112121112222121121121221221121111111111111111111111", "positions_angstrom": [[5.747, 2.725, 7.694], [1.735, 3.892, 5.725], [0.318, 4.396, 7.871], [6.212, 3.077, 9.187], [6.294, 5.914, 7.554], [5.53, 8.84, 18.735], [2.5, 4.386, 9.38], [0.259, 4.372, 6.244], [9.318, 0.576, 5.463], [8.6, 5.133, 11.812], [5.131, 6.697, 5.458], [0.379, -0.102, 11.169], [0.988, 4.919, 9.262], [4.378, 7.954, 13.543], [8.843, 1.992, 6.123], [10.344, 5.91, 5.841], [7.461, 5.685, 8.656], [9.013, 8.357, 6.103], [1.593, 8.544, 7.827], [5.46, 8.59, 14.592], [6.5, 4.325, 5.503], [5.66, 9.341, 9.795], [1.8, 0.57, 11.564], [5.953, 2.95, 6.104], [1.596, 8.072, 9.384], [4.326, 5.04, 14.003], [3.918, 0.04, 8.69], [0.16, 4.34, 10.514], [9.977, 4.3, 11.979], [4.287, 8.97, 9.02], [9.634, 3.344, 5.634], [9.035, 6.769, 6.305], [1.346, 0.962, 8.496], [3.574, 4.161, 10.576], [7.068, 10.328, 11.588], [6.416, 5.857, 5.924], [0.668, 8.905, 10.452], [2.049, 9.017, 6.345], [6.417, 1.619, 9.878], [10.226, 0.905, 8.526], [7.269, 6.522, 10.005], [4.352, 7.884, 7.796], [3.193, 3.701, 6.453], [1.042, 6.552, 9.429], [7.671, 6.436, 11.576], [0.735, 9.336, 5.487], [3.11, 8.317, 9.944], [6.347, 6.224, 12.428], [9.304, 1.963, 7.692], [5.848, 0.271, 10.625], [8.743, 6.346, 7.878], [9.842, 10.011, 7.8], [3.599, 5.545, 11.411], [4.4, 3.028, 5.54], [9.947, 10.013, 12.426], [3.531, 5.275, 6.934], [5.063, 3.91, 9.951], [6.928, 9.332, 18.051], [7.236, 1.981, 5.788], [2.794, 10.474, 6.452], [9.833, 9.723, 6.2], [7.792, 6.409, 5.35], [3.17, 1.36, 12.048], [3.31, 1.429, 13.632], [3.943, 6.858, 6.56], [9.974, 0.78, 10.12], [7.516, 4.09, 8.973], [9.764, 2.798, 12.504], [2.828, 7.73, 5.747], [3.059, 2.506, 7.575], [2.815, 0.906, 7.805], [4.488, 0.595, 11.42], [5.481, -0.47, 19.868], [1.693, 4.654, 19.164], [9.346, 3.197, 15.292], [4.067, 9.11, 18.116], [0.247, 4.899, 22.867], [7.217, 4.342, 17.572], [8.847, 3.208, 17.951], [1.695, 3.407, 17.464], [1.998, 7.563, 21.762], [7.246, 4.9, 22.867], [2.329, 1.772, 16.301], [1.96, -0.548, 19.252], [7.247, 6.152, 21.283], [0.177, 9.898, 17.534], [8.996, 7.563, 21.765], [5.535, 2.074, 19.651], [7.244, 3.428, 21.479], [5.493, 2.312, 21.769], [0.245, 8.678, 21.479], [8.995, 3.752, 23.294], [7.248, -0.353, 22.873], [7.244, 0.901, 21.291], [5.425, 4.858, 19.223], [0.246, -0.354, 22.873], [5.501, 9.0, 23.294], [1.996, 3.749, 23.296], [4.193, 1.287, 15.468], [2.046, 1.973, 19.432], [7.249, 8.68, 21.476], [3.187, 6.681, 17.478], [7.234, 5.816, 19.08], [9.021, 2.062, 19.644], [5.491, 0.944, 23.245], [5.636, 7.39, 19.462], [1.994, 6.192, 23.234], [0.11, 5.941, 19.154], [5.496, 6.194, 23.237], [3.745, 4.899, 22.865], [5.542, 3.105, 17.778], [3.743, 3.426, 21.477], [8.994, 8.998, 23.297], [8.998, 0.942, 23.245], [0.263, 0.703, 19.2], [3.632, 3.977, 17.735], [2.041, 8.448, 17.858], [1.993, 0.939, 23.248], [9.026, 8.578, 17.961], [5.493, 3.754, 23.291], [3.718, 0.566, 19.222], [2.198, 9.539, 16.081], [8.036, 0.699, 13.918], [1.994, 2.309, 21.772], [0.246, 6.151, 21.282], [3.746, 6.152, 21.282], [1.998, 8.997, 23.292], [1.58, 4.435, 15.641], [8.998, 6.192, 23.239], [0.11, 1.953, 17.548], [8.952, 7.292, 19.642], [0.246, 0.899, 21.29], [2.018, 7.197, 19.646], [0.25, 0.77, 14.613], [8.994, 2.311, 21.771], [3.518, 5.601, 19.157], [3.743, 0.9, 21.29], [5.499, 7.563, 21.763], [8.944, 4.706, 19.415], [3.748, -0.354, 22.872], [3.751, 8.679, 21.478], [10.316, 4.604, 17.306], [7.218, 0.617, 19.244], [0.246, 3.426, 21.48], [9.004, -0.435, 19.372], [9.406, 1.81, 14.034], [7.002, 8.603, 13.943], [3.125, 2.85, 11.395], [0.255, 7.358, 17.719], [5.828, 7.466, 15.732], [7.806, 6.893, 17.43], [0.344, 5.11, 13.155], [5.1, 10.062, 15.072], [10.325, 4.752, 15.296], [8.527, 7.766, 12.024], [3.767, 5.81, 15.737], [4.509, 1.215, 17.539], [0.053, 7.104, 12.366], [8.095, 9.683, 12.888], [1.064, 0.42, 16.158], [9.103, 6.124, 15.034], [4.584, 6.249, 12.803], [8.758, 8.739, 15.938], [5.291, 2.85, 15.765], [7.353, 1.811, 17.659], [7.787, 7.322, 15.61]]}, "run_times": ["melt and quench of 2 cells with the learned potential PET-MAD, 64 runs (166 atoms): 3,304 to 5,383 s each on 4 vCPUs (AMD EPYC, Intel Xeon).", "r²SCAN relaxation, 123 runs (166 atoms): 114 to 1,283 s each on 16 vCPUs (AMD EPYC, Intel Xeon).", "HSE06 single point, 4 runs (166 atoms): 434 to 530 s each on 16 vCPUs (AMD EPYC)."]}